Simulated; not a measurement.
{"formula": "WMo2Al", "space_group": "Ama2", "property": "surface energy and work function", "of": {"face": "(1 0 0)", "termination": "half a plane of Mo, with WMoAl at 1.23 Å beneath it as cut"}, "method": {"name": "r²SCAN on a slab", "program": "dft", "known_error": "In our r²SCAN tests, work functions were 0.2 eV too low on average and up to 0.7 (37 faces of 16 crystals), and five elements' mean surface energies within 21% of measurement; compounds' are untested."}, "notes": ["The surface stress is rough: in our test on one face of a metal, it went from 0.8 to 1.9 N/m with the mesh and the thickness.", "The cut leaves half of one plane on each side, and a face that ends in a whole plane can have very different values.", "The cut breaks 16.2 Mo–Al (2.76 to 2.77 Å), 16.2 Mo–Mo (2.47 to 3.05 Å), 16.2 W–Mo (3.02 to 3.05 Å), 8.1 W–Al (2.77 Å) and 4.1 W–W (3.02 Å) bonds per nm², for the two new faces together.", "The slab is bare and stoichiometric. A learned potential (PET-OMat) chose its cut and starting positions, from which r²SCAN relaxed it. A reconstruction may have been missed, and no other thickness was tried.", "The values leave out spin–orbit coupling."], "values": {"surface_energy_J_per_m2": 3.01, "work_function_eV": 4.34, "tensile_surface_stress_averaged_over_directions_N_per_m": 2.2, "outer_atoms_move_out_from_slab_middle_A": {"Mo": -0.15}}, "structure": {"cell": {"a": 4.931, "b": 7.024, "c": 7.024}, "sites": [["W", "4b", 0.25, 0.1237, 0], ["Mo", "4a", 0, 0, 0.3731], ["Mo", "4b", 0.25, 0.3746, 0.2506], ["Al", "4b", 0.25, 0.2483, 0.6247]], "relaxed_in": "r²SCAN", "starting_structure": "a calculated one from the Open Quantum Materials Database", "slab": {"atoms": 48, "thickness_A": 14.8, "surface_cell": {"a": 7.02, "b": 7.02, "gamma": 90.0}}}, "ground_state": {"method": "r²SCAN", "program": "dft", "energy_above_hull_meV_per_atom": 8, "magnetic_order": "none"}, "notes_on_the_results": {"notes": ["Another cut of this face gives 3.06 J/m², as the mean of its two sides."]}, "run_times": {"this_property": ["The learned potential PET-OMat, first guess at the structure, which DFT may not use (8 atoms): 9 s on 4 vCPUs (AMD EPYC).", "The learned potential PET-OMat, screening and relaxations of candidate slabs, 3 runs (at most 112 atoms): from 37 s (1 face) to 3.8 min (15 faces) on 16 vCPUs (AMD EPYC), summing to 5.5 min.", "r²SCAN relaxation in a fixed cell, 6 runs (cell with vacuum): from 45 s (24 atoms, 48 k-points, 8 steps) to 5.5 min (48 atoms, 36 k-points, 11 steps) on 16 vCPUs (Intel Xeon), summing to 14 min.", "r²SCAN single point, 11 runs: from 8 s (8 atoms, 1,694 k-points) to 3.8 min (48 atoms, 64 k-points, cell with vacuum) on 16 vCPUs, summing to 13 min.", "Together these used 8.7 vCPU-hours.", "These runs were for 6 cuts of its faces together."]}}